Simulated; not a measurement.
{"formula": "Nb3Mo4", "space_group": "I4/mmm", "property": "optical response and colour of a metal", "method": {"name": "r²SCAN", "program": "dft", "known_error": "In our tests on 21 metals, its reflectance near 633 nm missed the measured one by 4 percentage points in the median, but by 19 to 28 in copper, TiN and AuAl₂, and in an earlier test by 38 in VN."}, "notes": ["The spectrum is that of independent particles, without local fields or spin–orbit coupling. The free electrons' damping isn't calculated, but taken as 0.1 eV. The transitions between bands are smeared by 0.1 eV, and their lifetimes, which would smooth peaks and dips, are left out.", "A reflectance is a flat surface's at normal incidence, and the colour is that of its mirror reflection in daylight. They and ε are means over polarisations. The film is free-standing and has that mean ε, and the sunlight is AM1.5G. The sphere is far smaller than the wavelength, and a value for a range is a mean over photon energy.", "The lowest plasmon is taken as the first energy at which ε₁ rises through zero with an ε₂ under 2, or under 5 if that zero is sharp. The strongest peak of energy loss can lie far higher. Over 8 eV ε₁ often grazes zero, so the plasmon can be many eV wide, and another zero could have counted. Its energy hasn't been tested against measurement."], "caution": "The crystal's structure or ground state is in some doubt; see the notes after the results.", "values": {"unscreened_plasma_energy_of_free_electrons_eV": 7.55, "least_unscreened_plasma_energy_over_polarisations_eV": 7.1, "polarisation_of_plasmon_and_onset": "none, as they are those of the mean ε", "lowest_plasmon_eV": 11.06, "interband_onset_eV": null, "reflectance_percent": {"450 nm": 59, "550 nm": 58, "633 nm": 61, "650 nm": 61}, "permittivity_at_633_nm": {"ε1": -3.0, "ε2": 28}, "interband_ε2": {"0.5 eV": 44, "0.75 eV": 47, "1 eV": 32, "1.25 eV": 27, "1.5 eV": 31, "2 eV": 27, "3 eV": 20, "5 eV": 20}, "plasmonic_quality_−ε1/ε2_at_633_nm": 0.11, "colour_CIELAB": {"L*": 81, "a*": 1, "b*": 0, "C*": 1}, "sunlight_absorbed_by_an_opaque_piece_percent": 33, "daylight_through_a_10_nm_film_percent": 16, "width_of_hyperbolic_range_eV": 0.0, "absorption_of_a_small_sphere_in_water_um2_per_um3": {"400 to 700 nm": 11, "700 to 1350 nm": 3.9}, "mean_interband_ε2_from_800_to_2500_nm": 36}, "structure": {"cell": {"a": 3.206, "c": 22.523}, "sites": [["Nb", "2a", 0, 0, 0], ["Nb", "4e", 0, 0, 0.1427], ["Mo", "4e", 0, 0, 0.2834], ["Mo", "4e", 0, 0, 0.4279]], "relaxed_in": "r²SCAN", "starting_structure": "a guess, made by putting other elements into another crystal's structure, and relaxing or resizing it with learned potentials"}, "ground_state": {"method": "r²SCAN", "program": "dft", "energy_above_hull_meV_per_atom": 2, "magnetic_order": "none"}, "notes_on_the_results": {"notes": ["The free electrons' plasma energy is 7.55 eV (7.8 across c and 7.1 along c). The mean ε₁ first rises through zero at 3.26 eV, but with an ε₂ of 20 that is too damped to count as a plasmon. The lowest zero that is sharp, or has little loss, is the plasmon at 11.06 eV.", "Up to 8 eV, the mean ε₂ of the transitions between bands has a local peak of 24 at 4.2 eV. It is already over 1 at 0.3 eV, the lowest energy that is looked at, so no onset is given. A clear window, in which it stays under 1 just above the plasmon, is looked for only where the plasmon lies under 5 eV.", "The absorption of a small sphere of it in water has no strong, clear peak between 0.5 and 5 eV, but rises to 24 μm² per μm³ by 5 eV. The sphere's plasmon needs ε₁ near −3.5 and a small ε₂.", "From 3.90 eV to 4.09 eV, ε₁ is negative for one polarisation and positive for another, and that is the widest of several such stretches. But to count as hyperbolic it has to be larger in size than ε₂ in both, and no such range is 0.05 eV wide. Within that stretch it comes nearest at 4.07 eV, where ε is −0.60 + 23i across c and 0.68 + 25i along c.", "The remaining notes are on the crystal's structure and ground state.", "Learned potentials relaxed some other structures of this formula and put them higher, and DFT didn't calculate them, so one may still be lower."]}, "run_times": {"this_property": ["r²SCAN single point with independent-particle optics (7 atoms, 512 k-points, 256-point k-mesh for the optics, 119 bands, k·p interpolation between the k-points): 2.1 min on 4 vCPUs (AMD EPYC)."]}}